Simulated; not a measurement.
{"formula": "KPtS2O9", "space_group": "P-1", "property": "magnetic ground state among collinear orders", "method": {"name": "r²SCAN", "program": "dft", "known_error": "On oxides and halides that come out as metals without a U in our tests, it told rightly whether a magnet has a net moment or is an antiferromagnet in 25 of 44, and gave moments to 32 of 38 that have no magnetic order. Its competing phases and elements may have used any of our builds. Put on one zero, their energies agreed within 0.13 meV per atom in nine of ten, but about one magnetic run in fifty ended in another state."}, "notes": ["The moments are spins alone, and a site's is that within a sphere whose radius is about 0.4 of its atom's shortest bond.", "A label such as O1 counts that element's sites, in the structure's order.", "The values with spin–orbit coupling rest on a further run, with no atom moved and the spins started along c. All the others leave it out.", "The polarisation is averaged over about 0.1 eV.", "r²SCAN can give a metal moments that are too large, or that the real one lacks, and can choose the wrong order."], "caution": "Some of these results are doubtful; see the notes after them.", "structure": {"cell": {"a": 7.61, "b": 7.598, "c": 7.705, "alpha": 77.86, "beta": 63.66, "gamma": 61.48}, "sites": [["K", "2i", 0.2502, 0.4917, 0.0025], ["Pt", "2i", 0.346, 0.9922, 0.4855], ["S", "2i", 0.2672, 0.4167, 0.5366], ["S", "2i", 0.3092, 0.9615, 0.9022], ["O", "2i", 0.0949, 0.9634, 0.4373], ["O", "2i", 0.1153, 0.5757, 0.6766], ["O", "2i", 0.1573, 0.2787, 0.57], ["O", "2i", 0.1745, 0.1693, 0.9563], ["O", "2i", 0.2456, 0.9079, 0.7625], ["O", "2i", 0.306, 0.8146, 0.054], ["O", "2i", 0.3435, 0.4688, 0.3351], ["O", "2i", 0.449, 0.0764, 0.2085], ["O", "2i", 0.4636, 0.2943, 0.5959]], "relaxed_in": "r²SCAN", "starting_structure": "a calculated one from the Alexandria database"}, "values": {"magnetic_order": "ferromagnetic", "kind_of_order_is_decided_in_this_method": false, "net_moment_μB_per_formula_unit": 0.38, "magnetisation_T": 0.025, "site_moments_μB": {"Pt": -0.1, "O1": 0.43, "O3": -0.03}, "spin_polarisation_at_fermi_level_percent": 84, "with_spin_orbit": {"sizes_of_spin_moments_μB": {"O": {"from": 0.0, "to": 0.4}}, "net_spin_moment_μB_per_formula_unit": 0.26}, "without_it_on_the_same_k_points": {"sizes_of_spin_moments_μB": {"O": {"from": 0.0, "to": 0.41}}, "net_spin_moment_μB_per_formula_unit": 0.25}, "list_of_orders": [{"order": "parallel spins", "energy_meV_per_magnetic_atom": 0}, {"order": "spins opposed in none of the O1–O1 pairs at 6.93 Å, none at 6.97 Å and all at 7.03 Å", "energy_meV_per_magnetic_atom": 0.2}, {"order": "spins opposed in none of the O1–O1 pairs at 6.93 Å, all at 6.97 Å and all at 7.03 Å", "energy_meV_per_magnetic_atom": 0.3}, {"order": "spins opposed in none of the O1–O1 pairs at 6.93 Å, all at 6.97 Å and none at 7.03 Å", "energy_meV_per_magnetic_atom": 2.9}]}, "ground_state": {"method": "r²SCAN", "program": "dft", "energy_above_hull_meV_per_atom": 20}, "notes_on_the_results": {"notes": ["By their coarse meshes of k-points, the list's energies can be several meV off.", "The magnetic order is undecided, since the lowest states are too close to rank with confidence. One of them has opposed spins and no net moment, and the values are for another.", "This is the lowest state found from 13 collinear starts. The list's distances and energies, per magnetic atom, are from rougher runs with fewer k-points, on the structure relaxed from parallel spins. With the two compared states relaxed and with the full k-points, the best other state lies 0.2 meV per magnetic atom higher. The list leaves out further states, from +36 up. The atoms that count as magnetic here are 1/9 of the O.", "The ground state's Fermi level lies about 0.9 eV below a gap of about 0.5 eV, with 1 hole between them for every 26 atoms. The majority spin has a gap of 0.29 eV, with the Fermi level within 0.05 eV of its upper edge. The crystal's O₂ or O₃ groups have unpaired electrons, which r²SCAN spreads into a band. The superoxides of K, Rb and Cs are really insulators (Kováčik et al., 2012, arXiv:1206.1423), and this crystal may well be one too.", "Its states at the Fermi level have no value with spin–orbit coupling, since the ground state and the further runs with it and without it don't all have the same net moment, which may or may not be the coupling's doing."]}}